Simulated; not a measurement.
{"formula": "Nb3RhN", "space_group": "Cmcm", "property": "optical response and colour of a metal", "method": {"name": "r²SCAN", "program": "dft", "known_error": "In our tests on 21 metals, its reflectance near 633 nm missed the measured one by 4 percentage points in the median, but by 19 to 28 in copper, TiN and AuAl₂, and in an earlier test by 38 in VN."}, "notes": ["The spectrum is that of independent particles, without local fields or spin–orbit coupling. The free electrons' damping isn't calculated, but taken as 0.1 eV. The transitions between bands are smeared by 0.1 eV, and their lifetimes, which would smooth peaks and dips, are left out.", "A reflectance is a flat surface's at normal incidence, and the colour is that of its mirror reflection in daylight. They and ε are means over polarisations. The film is free-standing and has that mean ε, and the sunlight is AM1.5G. The sphere is far smaller than the wavelength, and a value for a range is a mean over photon energy.", "The lowest plasmon is taken as the first energy at which ε₁ rises through zero with an ε₂ under 2, or under 5 if that zero is sharp. The strongest peak of energy loss can lie far higher. Over 8 eV ε₁ often grazes zero, so the plasmon can be many eV wide, and another zero could have counted. Its energy hasn't been tested against measurement."], "structure": {"cell": {"a": 3.105, "b": 10.936, "c": 8.601}, "sites": [["Nb", "4c", 0, 0.0407, 0.25], ["Nb", "8f", 0, 0.3702, 0.0476], ["Rh", "4c", 0, 0.7468, 0.25], ["N", "4a", 0, 0, 0]], "relaxed_in": "r²SCAN", "starting_structure": "a calculated one from the Alexandria database"}, "values": {"unscreened_plasma_energy_of_free_electrons_eV": 3.67, "least_unscreened_plasma_energy_over_polarisations_eV": 3.22, "polarisation_of_plasmon_and_onset": "along a", "lowest_plasmon_eV": 15.49, "interband_onset_eV": null, "reflectance_percent": {"450 nm": 54, "550 nm": 58, "633 nm": 59, "650 nm": 59}, "permittivity_at_633_nm": {"ε1": -0.27, "ε2": 27}, "interband_ε2": {"0.5 eV": 106, "0.75 eV": 63, "1 eV": 48, "1.25 eV": 42, "1.5 eV": 36, "2 eV": 27, "3 eV": 18, "5 eV": 12}, "plasmonic_quality_−ε1/ε2_at_633_nm": 0.01, "colour_CIELAB": {"L*": 81, "a*": -1, "b*": 4, "C*": 4}, "sunlight_absorbed_by_an_opaque_piece_percent": 38, "daylight_through_a_10_nm_film_percent": 17, "width_of_hyperbolic_range_eV": 0.0, "absorption_of_a_small_sphere_in_water_um2_per_um3": {"400 to 700 nm": 12, "700 to 1350 nm": 3.8}, "mean_interband_ε2_from_800_to_2500_nm": 55}, "ground_state": {"method": "r²SCAN", "program": "dft", "energy_above_hull_meV_per_atom": 74, "magnetic_order": "none"}, "notes_on_the_results": {"notes": ["The free electrons' plasma energy is 3.67 eV (4.3 along a, 3.4 along b and 3.2 along c). The plasmon is given for light polarised along a, where the crystal conducts best. That polarisation's ε₁ first rises through zero at 1.88 eV, but with an ε₂ of 27 that is too damped to count as a plasmon. The lowest zero that is sharp, or has little loss, is the plasmon at 15.49 eV.", "For light polarised along a, the ε₂ of the transitions between bands is already over 1 at 0.3 eV, the lowest energy that is looked at, so no onset is given. A clear window, in which it stays under 1 just above the plasmon, is looked for only where the plasmon lies under 5 eV.", "At 633 nm, by axis, ε is 0.39 + 28i along a, 1.5 + 30i along b and −2.6 + 23i along c.", "The absorption of a small sphere of it in water has no strong, clear peak between 0.5 and 5 eV, but rises to 46 μm² per μm³ by 5 eV. The sphere's plasmon needs ε₁ near −3.5 and a small ε₂.", "From 2.25 eV to 4.60 eV, ε₁ is negative for one polarisation and positive for another, and that is the widest of several such stretches. But to count as hyperbolic it has to be larger in size than ε₂ in both, and no such range is 0.05 eV wide. Within that stretch it comes nearest at 3.56 eV, where ε is −4.1 + 16i along a, −1.0 + 17i along b and 2.5 + 15i along c."]}, "run_times": {"this_property": ["r²SCAN single point with independent-particle optics (10 atoms, 432 k-points, 216-point k-mesh for the optics, 148 bands, k·p interpolation between the k-points): 1.8 min on 4 vCPUs (AMD EPYC)."]}}